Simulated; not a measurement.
{"formula": "RbPH", "space_group": "P1", "property": "refractive index and optical absorption", "method": {"name": "r²SCAN+rVV10 by independent particles, moved to HSE06's gap, without excitons, local fields, phonons or spin–orbit coupling", "program": "dft", "known_error": "In our tests on 54 crystals with direct gaps over 1.2 eV, it missed the refractive index measured below the gap by 3% on average, while Abbe numbers were about a quarter too high, and absorption near the edge was often only half the measured."}, "notes": ["Local fields, which are strong in a molecule or a molecular ion, would lower the index most along its bonds, and can halve the birefringence.", "The onsets share the error of HSE06's gap. In our tests on 150 semiconductors to which it gave 1 to 4 eV, HSE06 missed the measured gap by 0.3 eV on average, and was up to about 1 eV too narrow in ionic ones.", "Coordinates of k are in the reciprocal axes of the conventional cell.", "The remaining notes are on the crystal's structure and ground state.", "The gap in r²SCAN+rVV10 is typically 20 to 30% too narrow, by our tests."], "structure": {"cell": {"a": 5.199, "b": 6.235, "c": 6.138, "alpha": 88.7, "beta": 68.26, "gamma": 65.68}, "sites": [["Rb", "1a", 0, 0, 0], ["Rb", "1a", 0.0417, 0.502, 0.4567], ["P", "1a", 0.3843, 0.8814, 0.3725], ["P", "1a", 0.6851, 0.6126, 0.0565], ["H", "1a", 0.3984, 0.738, 0.5597], ["H", "1a", 0.4841, 0.5311, 0.0072]], "relaxed_in": "r²SCAN+rVV10", "starting_structure": "a calculated one from the Alexandria database"}, "values": {"refractive_index_at_long_wavelengths": 1.86, "electronic_permittivity": 3.46, "refractive_index_at_589_nm": 1.95, "refractive_index_at_589_nm_by_polarisation": {"at 36° from b": 1.86, "at 9° from a": 1.88, "at 47° from c": 2.11}, "birefringence_at_long_wavelengths": 0.195, "birefringence_at_589_nm": 0.248, "abbe_number": 10, "onset_of_direct_absorption_at_1_per_μm_eV": 2.84, "onset_above_band_gap_eV": 0.19, "onset_of_direct_absorption_at_10_per_μm_eV": 3.57, "direct_absorption_at_589_nm_per_μm": 0, "efficiency_of_an_ideal_solar_cell_0.5_μm_thick_by_direct_absorption_percent": 5.8}, "ground_state": {"method": "r²SCAN+rVV10", "program": "dft", "energy_above_hull_meV_per_atom": 23, "magnetic_order": "none"}, "notes_on_the_results": {"notes": ["Every transition is moved up by 0.64 eV, which makes the least direct gap 2.80 eV, as in HSE06. The band gap in HSE06 is 2.65 eV, and without phonons nothing is absorbed between the two.", "The transition across r²SCAN+rVV10's least direct gap, at a point near k = (0.01, 0.21, 0.27), is weak: its Kane energy 2|p|²/m is 0.41 eV, as a mean over polarisations. The first transition at that point whose mean Kane energy is 1 eV or more lies 1.93 eV higher.", "Some polarisation reaches 1 per μm at 2.81 eV, and at 3.18 eV all of them do, a spread of 0.37 eV. The first polarisation lies at 18° from a and the last at 19° from c, 84° apart.", "Up to 10 eV, the mean ε₂, smoothed by 0.1 eV, has peaks of 1.9 at 4.0 eV, 4.3 at 5.8 eV and 4.4 at 6.3 eV.", "Sunlight (AM1.5G) offers 4.5 mA/cm² above the band gap of 2.65 eV, of which a film 500 nm thick on a mirror, with no reflection at its front, absorbs 2.7 by direct transitions. With only the radiative loss of a perfect absorber with that gap, a film's efficiency would be 5.8%."]}, "run_times": {"this_property": ["HSE06 single point with band energies (6 atoms, 60 k-points, bands at 8 k-points): 17 s on 16 vCPUs (Intel Xeon).", "r²SCAN+rVV10 single point with independent-particle optics (6 atoms, 120 k-points, 46 bands, k·p interpolation between the k-points): 58 s on 4 vCPUs (AMD EPYC).", "r²SCAN+rVV10 single point with independent-particle optics (6 atoms, 120 k-points, 1 k-point for the optics, 12 empty bands): 35 s on 4 vCPUs (AMD EPYC).", "Together these used 11 vCPU-minutes."]}}